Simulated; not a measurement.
{"film": "TiSi2", "face": "C49-TiSi₂(021)", "precursor": "TiCpCl3", "co_reactants": ["SiH3Cl"], "abbreviations": {"CpH": "cyclopentadiene, C5H6", "Cp": "cyclopentadienyl, C5H5"}, "about": "A calculated cycle of thermal atomic layer deposition (ALD), in growth on one face of the film itself, so it says nothing of nucleation on another material. Its values are calculated, and use a measurement only where they say so. The precursor and the process may never have been tried, and volatility wasn't calculated. * marks an adsorbed species, (g) a gas and (s) a solid. Formulas show which atoms are joined, and no multiple bonds.", "caveat": "In rev-vdW-DF2's tests of this slab with Cl, CO and an adatom, a finer k-mesh than the energies' moved an energy of adsorption by up to 0.010 eV (0.7%), a wider cell (where the site was the same) by 0.01 eV (0.8%), and more held layers by 0.04 eV (3.3%), where the percentages are of those energies' mean size. By rev-vdW-DF2's static energies this ending would take up more Si even at the film's Si-poor limit, so a lone fragment here binds to a face that would probably be partly covered. The solid TiSi2 of a cycle's reactions is the usual form, against which this one's static energy is -0.015 eV an atom in rev-vdW-DF2. The film is taken to be this form of the crystal, though it may grow in another, or be amorphous.", "series": ["Thermal ALD on C49-TiSi₂(021) with SiH3Cl, in which the metal's precursor changes", "Thermal ALD on C49-TiSi₂(021) from TiCpCl3, in which the co-reactant changes", "Thermal ALD from TiCpCl3 and SiH3Cl, in which the film or its face changes"], "conditions": "TiCpCl3 at 10 Pa for 2 s, then SiH3Cl at 100 Pa for 10 s, each followed by 5 s in vacuum.", "method": {"slab": "The slab was cut from the crystal at rev-vdW-DF2's lattice (a = 3.537, b = 13.585, c = 3.572 Å), and is 8.6 Å thick, with its lowest 56% of atoms held and Si outermost. In rev-vdW-DF2 it had the lowest surface energy, by only 0.1%, of 34 endings of 9 low-index faces that aren't polar, each in its smallest cell, at chemical potentials midway between those of the film's equilibria with its two neighbouring solids.", "dft": "Plane-wave PAW DFT in our DFT code. Each adsorbed fragment and each step was calculated alone on a slab about 11 to 14 Å wide. Learned potentials proposed poses and paths, and rev-vdW-DF2 gave the structures and the adsorbates' harmonic vibrations. r²SCAN+rVV10, optB88-vdW and RPBE are single points on those. optB88-vdW is close kin to rev-vdW-DF2, so their agreement shows little. RPBE has no dispersion, and can leave a molecule unbound on those structures, which acts as a false barrier to its landing, so its kinetics means little for bulky precursors.", "network": "The steps were listed by rule: the loss of each ligand, the scissions of small fragments, chosen transfers of H and of ligands, and the ways to volatile products. A step outside that list may be faster. A metal complex or silane that any of our cycles doses is taken only in the pose in which it lands, even where a step makes it on the face. Some have a form that is lower by 0.2 to about 2 eV, so such a step can be far too slow. A larger ligand breaks down only by the one or two routes that a rough search with the learned potential PET-MAD found easiest, and takes H in one order. That choice matters: for one Ru precursor, adding other cycles' carbon fragments cut the growth 7 to 600 times, and the precursor's own deposition thousands of times.", "rates": "Harmonic transition-state theory, on the adsorbates' own modes less a saddle's lowest, with those under 50 cm⁻¹ raised to that, and ideal gases with their full entropy. There's no tunnelling, and equivalent paths count once. Diffusion and a molecule's landing in its adsorbed state are assumed to have no barrier. An atom joins or leaves a solid, with no barrier, as a bare adatom. On a flat face a lone one usually lies well above the solid, so the last ligand may leave more easily at a real step or island. A metal atom can also do so with one of the face's O, as at a kink, and in a further run with one halogen. Either can give etching, which may or may not be real. Where DFT's layers of a compound film's own elements, or of Al or Zn, gather into islands, atoms also pass straight between those and the solids, which can speed etching as well as growth, though a step's values are a lone adatom's. Other atoms first have to leave theirs.", "simulation": "Our own mean-field rate equations, with 15 sites a nm² and nothing fitted to measurements, ran from the clean face for up to 100 cycles. Residues can go on building up for thousands, so even a growth that isn't marked as still changing may later fall, or stop. By-products never return, one with a metal, Si or B but no C or H leaves no faster than its vapour pressure in that functional allows (where it isn't also a reactant, and the calculated solids and 100 Pa of O2 can make it up; RPBE's is often many powers of ten above the others', and can give false etching), and the face keeps its structure. In a cycle, residues stay on top and block the face, and a solid that their chemical potentials favour is only noted. The precursor was also run by itself, on the steps that all its cycles on this face share, and once more with its metal's carbides, nitrides, oxides and phosphides free to grow and one atomic layer of the film within reach. Any carbon of its own can also become graphite, with no barrier, in a third such run, and in no other. In those three its own O, and its N except on a nitride, are crowded as its other fragments are. No other solid has a surface of its own, so the model can miss the growth of an oxide that ends a real window. The cycles ended sooner only where they repeated exactly, or were very slow to integrate. Any others are marked as still changing if their deposit varied by over 5% plus 0.005 atoms a nm² in the last 30, unless they swing. A swing's mean can depend on the time steps. The metal and each calculated compound of the film's two elements can grow, with no barrier to nucleation or to mixing, though a bare metal atom reaches a compound only through its pure solid, and one atomic layer of the earlier film can react in each cycle, or in the whole of a reactant's run by itself. Many windows rest on that depth. Si or B that nothing takes up stays adsorbed, so its dose limits itself by assumption. Bare foreign adatoms that are under 1e-20 a site name no solid, unless the face also holds islands of them, or bare carbon chains.", "crowding": "A fragment's binding weakens as in DFT's layers of it, or of one with the same two or more atoms other than H, and steeply beyond the densest, which a small cell can make too sharp for a large ligand. Any other, and NH3, is raised by the layer's spreading pressure times its van der Waals footprint, and if it's volatile by at most its binding. Any attraction in DFT's layers is left out, unless single atoms gather into islands. A gas with a calculated vapour pressure counts as volatile above 1e-4 Pa, a sharp switch that can itself start or stop the growth. Only this cycle's own layers lend their curves, so another cycle on this face may crowd the same fragment differently. A molecule that may lie on top of the layer takes almost no room, so one that evaporates slowly can pile up past a layer. A metal complex's saddle is raised as its reactants are, and any other by the mean of its two sides. There are no hydrogen bonds between unlike species, so NH3 and H2O are hindered too much. In 5678 of our rev-vdW-DF2 calculations of a fragment or a saddle in a layer of another, made after this rule was chosen, the mean rise was 0.52 eV, and 0.80 eV by this rule, whose mean error was 0.50 eV (77% of the rises' mean size). 40% of those layers were of O, CO, Cl or F, and 75% on pure metals. A full layer can jam, since a step's products need their whole size in it, which can give a false lack of growth. Growth can be very sensitive to those sizes: making one residue 7% smaller cut one cycle's a hundredfold, and giving fragments that differ only in H their own sizes, in place of one, moved some onsets by over 200 K, in several functionals alike. The model also assumes that H crowds only H, that bare metal atoms crowd only each other, that a co-reactant's own O, N, halogen, Si, B, Al or Zn species crowd only each other (but for O beside a halide or oxide precursor), and that all the rest crowd each other. In DFT's layers those groups do crowd each other. The assumption stands in for a real layer's defects and for reactions on top of it, so the groups' amounts can add up to more than a real face holds. One further run has a single group. Where a layer was calculated in two cells, and its lone fragment binds more strongly in the wider one than in the narrower, that gain is left out, as is any smaller repulsion."}, "checks_against_measurements": ["This model missed our pass mark against published processes (70% of each outcome right, and temperatures within 50 K, better than guessing their median and 75% in order). So did an earlier version, whose cases guided its changes. It ran at its own doses, on flat faces, and is fitted to no case, but wasn't built blind to any. Growth counted, self-limited or not, at any temperature that the paper tried, unless one foreign solid stayed favoured. The figures are rev-vdW-DF2's. Its new cases are too few for a pass. Of 6 processes that grew the metal, it grew it in 3, but all of those are just old cases with one more dose. In 6 that grew an oxide or a nitride, it grew no metal, but nothing else either. For 7 precursors, its temperatures of decomposition were a mean 219 K from the published ones (42% of the absolute temperature; +162 K with its sign), or 120 K (23%; +40 K) if their carbon can become graphite, against 85 K for guessing their median. Many of the published ones are only upper bounds, and one is disputed. On the old cases, which are no test of the changes, it grew the metal in 19 of the 24 that did (RPBE in 4, and rev-vdW-DF2 in 2 if every adsorbate crowds every other), and wrongly in 3 of the 11 that didn't. It was off by 78 K (16%; +58 K) in 18 lowest reported temperatures of growth, against 47 K for guessing, and by 267 K (50%; +255 K) in 8 of decomposition, or 126 K (24%; +37 K) with graphite, against 86 K. Temperatures outside 50 to 650 °C count as those ends, and without graphite 9 of the 15 precursors didn't decompose below 650 °C. Most of the processes that grew the metal burn the ligands of Ru, Rh or Ir, and none confirms the model's growth from a chloride, or of a silicide or an aluminide.", "The model also missed our pass mark on published processes for Co, Cu, Ni, Pt, W and four nitrides, with no silicide or aluminide among them. They were listed beforehand, but the model was then changed after runs on closely related cycles, and a few weren't calculated. In rev-vdW-DF2 it grew the metal in 13 of 15 that did (7 if every adsorbate crowds every other, and 4 in RPBE), though two of those were only a Cu precursor's own decomposition. The count stayed at 13 until more of nitrogen's steps were added, which made it 14, but that came after these results had been seen, so the gain is no test. It grew the metal in just 2 of 12 more that had been set aside as poorer tests. It grew a conducting nitride in 2 of 10 that did, and only from 450 °C. Of 28 that gave an oxide, another nitride or nothing, it wrongly grew the conductor in 11 (4 with that crowding), and nothing in 14. With O₂ or O₃ as the only co-reactant, all 12 processes of Co, Cu, Ni and W really gave oxides, but it gave the metal in 7. It was off by a mean 122 K (23% of the absolute temperature; +89 K with its sign) in 11 lowest reported temperatures of growth, most of all on the nitrides, against 79 K for guessing their median. In 11 temperatures of decomposition, many only bounds and none on Cu or Ni, it was off by 264 K (51%; +264 K), or 135 K (26%; +84 K) with graphite, against 66 K. Those figures count as 650 °C the 2 that didn't grow below that, and the 7 that didn't decompose (1 with graphite).", "Against the tabulated enthalpies of 26 whole reactions of 12 precursors (halides, carbonyls and RuO₄), for each molecule of precursor, the mean absolute error was 1.57 eV (47% of the mean size) in rev-vdW-DF2, 1.59 (47%) in r²SCAN+rVV10, 1.94 (57%) in optB88-vdW and 1.76 (52%) in RPBE. Every one was too far uphill in every method, so the methods' spread doesn't show this error. VASP repeated three of them in all but RPBE, and was a further 0.05 to 0.36 eV uphill (2% to 13% of the error). In rev-vdW-DF2, 93 differences between them of over 0.3 eV (5.1 on average) were 15% off, and 95% had the right sign. So rev-vdW-DF2 missed our pass mark (0.5 eV and 15%). For 3 that burn two precursors' ligands, the mean absolute error was 5.53 eV (8.9% of the mean size) in rev-vdW-DF2, 4.46 (7.1%) in r²SCAN+rVV10, 5.67 (9.1%) in optB88-vdW and 4.88 (7.8%) in RPBE. So rev-vdW-DF2 missed our pass mark (the same).", "Against 15 barriers of small molecules on Ru, Rh, Ir and NiAl, derived from measurements (three are those of functionals that match molecular beams, one of them RPBE), the mean absolute error was 0.41 eV (46% of the mean size) in rev-vdW-DF2, 0.50 (55%) in r²SCAN+rVV10, 0.35 (39%) in optB88-vdW and 0.16 (18%) in RPBE. On average rev-vdW-DF2 put the 7 from the gas 0.56 eV (77%) too low, the 5 splittings on the surface 0.29 eV (31%) too low and the 3 recombinations 0.28 eV (22%) too high. In rev-vdW-DF2, 29 differences between them of over 0.2 eV (0.87 on average) were 58% off, and 86% had the right sign. So rev-vdW-DF2 missed our pass mark (0.2 eV and 25%, with differences under 50% off and 85% right in sign). RPBE met it. Trends between faces are barely tested. No measured case had a halogen, a precursor or a large ligand, or was on Mo or a silicide.", "Against 9 binding energies of H, O and small molecules on Ru, Rh and Ir, derived from measurements, the mean absolute error was 0.33 eV (29% of the mean size) in rev-vdW-DF2, 0.49 (43%) in r²SCAN+rVV10, 0.33 (29%) in optB88-vdW and 0.29 (25%) in RPBE. In rev-vdW-DF2, all of them were too strong. RPBE's error is mostly that of NH₃ and two alkanes, which it binds too weakly or not at all. In rev-vdW-DF2, 7 differences between them of over 0.2 eV (0.61 on average) were 25% off, and 100% had the right sign. So rev-vdW-DF2 missed our pass mark (0.2 eV and 25%, with differences under 50% off and 85% right in sign). Trends between faces are barely tested. No measured case had a halogen, a precursor or a large ligand, or was on Mo or a compound."], "this_network": {"fragments": 89, "steps": {"with a saddle": 115, "with no saddle on their lowest proposed path": 2, "with an estimated top": 5, "dropped, since a fragment of theirs falls apart by itself": 1}, "layers": 14}, "how_steps_are_given": "Each functional's list is the reaction energy and the barrier (electronic, in eV), and log10 of the rate constant per second at 200, 300 and 400 °C. All are for the bare face, and count from reactants that lie apart, so crowding changes them. A rate is the constant times each reactant's coverage, and a landing's is for one site at its dose's pressure. The bonds and the prefactor are rev-vdW-DF2's, and the prefactor goes with the electronic barrier at 300 °C. The lists of fastest steps rank only scissions, chosen transfers and desorption, and not additions or most other reverse steps, which may be faster.", "cycle": {"simulation": "rev-vdW-DF2's at 400 °C", "outcome": "no growth of TiSi2, with solid SiC favoured", "route": "A closed route for one unit of film, which doesn't run at any useful rate. It's pieced together from the commonest steps in any of that simulation's cycles, with a preference for taking up a co-reactant and for ordinary by-products.", "net": {"reaction": "TiCpCl3(g) + 7 SiH3Cl(g) → TiSi2(s) + CpH(g) + 5 SiCl2(g) + 10 H2(g)", "electronic energy, and free energy at 200, 300 and 400 °C with each gas at 1 bar, in eV": {"rev-vdW-DF2": [7.07, 1.82, 0.85, -0.14], "r²SCAN+rVV10": [9.12, 3.87, 2.89, 1.91], "optB88-vdW": [7.63, 2.38, 1.4, 0.42], "RPBE": [7.2, 1.95, 0.97, -0.01]}, "agreement": "The functionals agree on the sign at 300 °C, where they differ by up to 2.04 eV, or 134% of its mean size.", "by_other_methods": {"about": "Enthalpy at 298 K, partly from measurement. The gases and the solid's free atoms are in each method, in Gaussians, with rev-vdW-DF2's vibrations. The atoms condense by their elements' measured enthalpies of sublimation (CRC Handbook, 2000), and a compound forms from its elements in rev-vdW-DF2. It has no spin–orbit coupling, whose lowering of a heavy atom would put deposition further downhill. No rate or simulation uses it. Against the tabulated enthalpies of 12 reductions of gaseous halides and oxides by H₂, the mean absolute error was 0.46 eV (20% of the mean size) in ωB97M-V, 0.55 (23%) in ωB97M(2) and 0.35 (15%) in CCSD(T). So ωB97M-V missed our pass mark (0.5 eV and 15%). On the 26 reactions by which the slabs' methods were checked, the mean absolute error was 0.72 eV (21% of the mean size) in ωB97M-V, 0.85 (25%) in ωB97M(2) and 0.32 (9.4%) in CCSD(T). On the 3 that burn ligands, the mean absolute error was 1.68 eV (2.7% of the mean size) in ωB97M-V, 1.68 (2.7%) in ωB97M(2) and 0.32 (2.1%) in CCSD(T) (on the 1 that gave a value). No scored case had Rh or Ir.", "enthalpy_at_25_°C_eV": {"CCSD(T)": 7.44, "ωB97M-V": 6.56, "ωB97M(2)": 7.47}}}, "doses": [{"dose": "TiCpCl3", "sum": "TiCpCl3(g) + CHCC* + 7/2 Si* → TiSi2(s) + CpH(g) + 3/2 SiCl2(g) + 3 C*", "steps": [{"step": "TiCpCl3(g) → TiCpCl3*", "rev-vdW-DF2": [-0.49, 0.0, 3.7, 3.5, 3.0], "r²SCAN+rVV10": [-0.74, 0.0, 3.7, 3.7, 3.7], "optB88-vdW": [-0.54, 0.0, 3.7, 3.7, 3.4], "RPBE": [0.87, 0.87, -10.3, -8.5, -7.2]}, {"step": "TiCpCl3* → TiCpCl2* + Cl*", "note": "Its top is the highest of several saddles.", "rev-vdW-DF2": [-1.94, 0.15, 10.8, 11.1, 11.2], "r²SCAN+rVV10": [-1.85, 0.2, 10.2, 10.6, 10.8], "optB88-vdW": [-1.88, 0.16, 10.6, 10.9, 11.1], "RPBE": [-1.34, 0.19, 10.3, 10.7, 10.9], "bonds_at_the_saddle": "Ti–Cl 2.43 Å", "log10_prefactor": 12.3}, {"step": "TiCpCl2* → TiCpCl* + Cl*", "rev-vdW-DF2": [-0.1, 1.06, 2.2, 4.1, 5.5], "r²SCAN+rVV10": [-0.15, 1.01, 2.7, 4.6, 5.9], "optB88-vdW": [-0.02, 1.13, 1.4, 3.5, 4.9], "RPBE": [-0.1, 0.61, 7.0, 8.1, 8.9], "bonds_at_the_saddle": "Ti–Cl 3.03 Å", "log10_prefactor": 13.5}, {"step": "TiCpCl* → TiCl* + (Cp)*", "note": "Its top is the highest of several saddles.", "rev-vdW-DF2": [1.04, 1.42, -1.0, 1.6, 3.4], "r²SCAN+rVV10": [1.1, 1.43, -1.1, 1.6, 3.4], "optB88-vdW": [1.06, 1.45, -1.3, 1.4, 3.2], "RPBE": [0.79, 1.04, 3.2, 5.0, 6.3], "bonds_at_the_saddle": "Ti–C 3.35 Å", "log10_prefactor": 14.1}, {"step": "CHCC* → C2* + CH*", "rev-vdW-DF2": [0.15, 1.49, -2.3, 0.4, 2.2], "r²SCAN+rVV10": [0.05, 1.68, -4.3, -1.3, 0.8], "optB88-vdW": [0.21, 1.51, -2.5, 0.2, 2.1], "RPBE": [0.09, 1.6, -3.4, -0.6, 1.4], "bonds_at_the_saddle": "C–C 2.12 Å", "log10_prefactor": 13.5}, {"step": "TiCl* → Ti* + Cl*", "rev-vdW-DF2": [0.67, 1.21, -0.9, 1.4, 2.9], "r²SCAN+rVV10": [0.66, 1.35, -2.4, 0.1, 1.9], "optB88-vdW": [0.74, 1.2, -0.8, 1.4, 3.0], "RPBE": [0.89, 1.53, -4.3, -1.5, 0.5], "bonds_at_the_saddle": "Ti–Cl 2.95 Å", "log10_prefactor": 12.0}, {"step": "Cl* + Si* → SiCl*", "times": "3/2", "rev-vdW-DF2": [0.18, 0.89, 3.2, 4.9, 6.0], "r²SCAN+rVV10": [0.22, 1.03, 1.7, 3.6, 4.9], "optB88-vdW": [0.23, 0.97, 2.3, 4.1, 5.4], "RPBE": [-0.05, 0.72, 5.0, 6.3, 7.2], "bonds_at_the_saddle": "Si–Cl 2.57 Å", "log10_prefactor": 12.7}, {"step": "SiCl* + Cl* → SiCl2*", "times": "3/2", "rev-vdW-DF2": [0.72, 1.12, 0.7, 2.8, 4.3], "r²SCAN+rVV10": [0.73, 1.32, -1.5, 1.0, 2.7], "optB88-vdW": [0.6, 1.06, 1.4, 3.3, 4.7], "RPBE": [0.56, 1.22, -0.4, 1.9, 3.5], "bonds_at_the_saddle": "Si–Cl 2.38 Å", "log10_prefactor": 12.6}, {"step": "SiCl2* → SiCl2(g)", "times": "3/2", "rev-vdW-DF2": [2.13, 2.13, -4.8, -1.1, 1.5], "r²SCAN+rVV10": [2.53, 2.53, -9.1, -4.6, -1.5], "optB88-vdW": [2.08, 2.08, -4.3, -0.7, 1.9], "RPBE": [1.49, 1.49, 2.0, 4.5, 6.3], "log10_prefactor": 17.6}, {"step": "Ti* → Ti(s)", "reaction_energy_eV": {"rev-vdW-DF2": 0.47, "r²SCAN+rVV10": 0.6, "optB88-vdW": 0.43, "RPBE": 0.49}}, {"step": "1/2 Ti(s) + Si* → 1/2 TiSi2(s)", "times": "2", "reaction_energy_eV": {"rev-vdW-DF2": -0.81, "r²SCAN+rVV10": -0.82, "optB88-vdW": -0.71, "RPBE": -0.78}}, {"step": "C2* → 2 C*", "times": "2", "rev-vdW-DF2": [-0.84, 0.88, 4.4, 6.0, 7.1], "r²SCAN+rVV10": [-0.97, 0.98, 3.3, 5.1, 6.4], "optB88-vdW": [-0.97, 0.83, 4.9, 6.4, 7.5], "RPBE": [-0.67, 1.02, 2.9, 4.7, 6.0], "bonds_at_the_saddle": "C–C 1.94 Å", "log10_prefactor": 13.7}, {"step": "CH* + C* → CHC*", "rev-vdW-DF2": [0.67, 1.46, -2.6, 0.1, 2.0], "r²SCAN+rVV10": [0.9, 1.62, -4.4, -1.4, 0.7], "optB88-vdW": [0.71, 1.52, -3.3, -0.5, 1.5], "RPBE": [0.62, 1.4, -2.0, 0.6, 2.4], "bonds_at_the_saddle": "C–C 1.98 Å", "log10_prefactor": 12.9}, {"step": "CHC* → C2* + H*", "rev-vdW-DF2": [0.37, 1.25, 1.1, 3.2, 4.7], "r²SCAN+rVV10": [0.26, 1.29, 0.8, 2.9, 4.5], "optB88-vdW": [0.4, 1.29, 0.8, 2.9, 4.5], "RPBE": [0.35, 1.34, 0.1, 2.4, 4.0], "bonds_at_the_saddle": "C–H 1.50 Å", "log10_prefactor": 14.2}, {"step": "(Cp)* + H* → CpH*", "rev-vdW-DF2": [-0.06, 0.9, 3.8, 5.4, 6.5], "r²SCAN+rVV10": [-0.08, 0.97, 3.0, 4.7, 5.9], "optB88-vdW": [-0.05, 0.95, 3.2, 4.9, 6.1], "RPBE": [-0.11, 0.87, 4.1, 5.6, 6.7], "bonds_at_the_saddle": "C–H 1.41 Å", "log10_prefactor": 13.3}, {"step": "CpH* → CpH(g)", "rev-vdW-DF2": [1.19, 1.19, 6.4, 8.4, 9.8], "r²SCAN+rVV10": [1.39, 1.39, 4.2, 6.7, 8.3], "optB88-vdW": [1.18, 1.18, 6.5, 8.5, 9.9], "RPBE": [0.11, 0.11, 13.0, 13.1, 13.1], "log10_prefactor": 18.9}]}, {"dose": "SiH3Cl", "sum": "7 SiH3Cl(g) + 3 C* → 7/2 SiCl2(g) + CHCC* + 10 H2(g) + 7/2 Si*", "steps": [{"step": "SiH3Cl(g) → SiH3Cl*", "times": "7", "rev-vdW-DF2": [-0.41, 0.0, 5.0, 5.0, 4.9], "r²SCAN+rVV10": [-0.4, 0.0, 5.0, 5.0, 4.9], "optB88-vdW": [-0.39, 0.0, 5.0, 5.0, 4.9], "RPBE": [0.22, 0.22, -0.8, -0.2, 0.3]}, {"step": "SiH3Cl* → SiH2Cl* + H*", "times": "7", "rev-vdW-DF2": [-0.99, 0.14, 11.4, 11.5, 11.6], "r²SCAN+rVV10": [-1.17, 0.14, 11.3, 11.5, 11.6], "optB88-vdW": [-0.94, 0.19, 10.8, 11.1, 11.3], "RPBE": [-0.86, 0.23, 10.4, 10.7, 11.0], "bonds_at_the_saddle": "Si–H 1.75 Å", "log10_prefactor": 12.7}, {"step": "SiH2Cl* → SiHCl* + H*", "times": "7", "rev-vdW-DF2": [-0.15, 0.53, 8.1, 9.0, 9.6], "r²SCAN+rVV10": [-0.27, 0.63, 7.1, 8.2, 8.9], "optB88-vdW": [-0.11, 0.55, 7.9, 8.8, 9.5], "RPBE": [-0.19, 0.59, 7.5, 8.5, 9.2], "bonds_at_the_saddle": "Si–H 2.23 Å", "log10_prefactor": 13.7}, {"step": "SiHCl* → SiCl* + H*", "times": "7", "rev-vdW-DF2": [-0.48, 0.24, 11.1, 11.5, 11.7], "r²SCAN+rVV10": [-0.5, 0.36, 9.9, 10.5, 10.9], "optB88-vdW": [-0.36, 0.36, 9.8, 10.4, 10.8], "RPBE": [-0.42, 0.31, 10.4, 10.9, 11.2], "bonds_at_the_saddle": "Si–H 2.17 Å", "log10_prefactor": 13.6}, {"step": "SiCl* → Cl* + Si*", "times": "7/2", "rev-vdW-DF2": [-0.18, 0.71, 5.0, 6.3, 7.2], "r²SCAN+rVV10": [-0.22, 0.82, 3.9, 5.4, 6.4], "optB88-vdW": [-0.23, 0.74, 4.7, 6.0, 7.0], "RPBE": [0.05, 0.78, 4.3, 5.7, 6.7], "bonds_at_the_saddle": "Si–Cl 2.57 Å", "log10_prefactor": 12.6}, {"step": "SiCl* + Cl* → SiCl2*", "times": "7/2", "values": "as above"}, {"step": "SiCl2* → SiCl2(g)", "times": "7/2", "values": "as above"}, {"step": "2 H* → H2*", "times": "10", "note": "Its top is the highest of several saddles.", "rev-vdW-DF2": [0.77, 0.95, 3.6, 5.5, 6.8], "r²SCAN+rVV10": [0.99, 1.16, 1.5, 3.7, 5.3], "optB88-vdW": [0.72, 0.92, 4.0, 5.9, 7.1], "RPBE": [0.57, 0.84, 4.9, 6.5, 7.7], "bonds_at_the_saddle": "H–H 0.77 Å", "log10_prefactor": 13.9}, {"step": "H2* → H2(g)", "times": "10", "rev-vdW-DF2": [0.05, 0.05, 11.1, 11.0, 11.0], "r²SCAN+rVV10": [0.04, 0.04, 11.2, 11.1, 11.0], "optB88-vdW": [0.06, 0.06, 11.0, 10.9, 10.9], "RPBE": [-0.01, 0.0, 11.7, 11.5, 11.4], "log10_prefactor": 11.5}, {"step": "2 C* → C2*", "times": "2", "rev-vdW-DF2": [0.84, 1.72, -5.1, -1.9, 0.3], "r²SCAN+rVV10": [0.97, 1.95, -7.5, -3.9, -1.4], "optB88-vdW": [0.97, 1.79, -5.8, -2.5, -0.2], "RPBE": [0.67, 1.69, -4.8, -1.6, 0.5], "bonds_at_the_saddle": "C–C 1.94 Å", "log10_prefactor": 13.2}, {"step": "C2* + H* → CHC*", "rev-vdW-DF2": [-0.37, 0.89, 4.1, 5.8, 6.9], "r²SCAN+rVV10": [-0.26, 1.03, 2.7, 4.5, 5.9], "optB88-vdW": [-0.4, 0.88, 4.2, 5.8, 6.9], "RPBE": [-0.35, 0.99, 3.0, 4.9, 6.1], "bonds_at_the_saddle": "C–H 1.50 Å", "log10_prefactor": 13.6}, {"step": "CHC* → CH* + C*", "rev-vdW-DF2": [-0.67, 0.79, 4.9, 6.3, 7.3], "r²SCAN+rVV10": [-0.9, 0.72, 5.7, 7.0, 7.9], "optB88-vdW": [-0.71, 0.8, 4.8, 6.2, 7.2], "RPBE": [-0.62, 0.78, 5.0, 6.4, 7.4], "bonds_at_the_saddle": "C–C 1.98 Å", "log10_prefactor": 13.3}, {"step": "C2* + CH* → CHCC*", "rev-vdW-DF2": [-0.15, 1.34, -1.1, 1.4, 3.2], "r²SCAN+rVV10": [-0.05, 1.63, -4.2, -1.2, 1.0], "optB88-vdW": [-0.21, 1.31, -0.7, 1.7, 3.4], "RPBE": [-0.09, 1.5, -2.8, 0.0, 1.9], "bonds_at_the_saddle": "C–C 2.12 Å", "log10_prefactor": 13.2}]}]}, "competing_reactions": {"fastest_steps_of_each_reactant_and_ligand": {"TiCpCl3*": [{"step": "TiCpCl3* → TiCpCl3(g)", "rev-vdW-DF2": [0.49, 0.49, 12.5, 13.1, 13.1], "r²SCAN+rVV10": [0.74, 0.74, 9.9, 11.1, 11.9], "optB88-vdW": [0.54, 0.54, 12.1, 12.9, 13.1], "RPBE": [-0.87, 0.0, 13.0, 13.1, 13.1], "log10_prefactor": 17.4}, {"step": "TiCpCl3* → TiCpCl2* + Cl*", "values": "as above"}, {"step": "TiCpCl3* + Si* → TiCpCl2* + SiCl*", "rev-vdW-DF2": [-1.77, 7.9, 8.6, 9.0], "r²SCAN+rVV10": [-1.63, 0.56, 5.4, 6.4, 7.2], "optB88-vdW": [-1.66, 0.33, 7.8, 8.5, 8.9], "RPBE": [-1.39, 0.46, 6.5, 7.3, 7.9], "bonds_at_the_saddle": "Ti–Cl 2.45 Å, Cl–Si 2.32 Å", "log10_prefactor": 11.4}], "SiH3Cl*": [{"step": "SiH3Cl* → SiH3Cl(g)", "rev-vdW-DF2": [0.41, 0.41, 12.1, 12.7, 13.1], "r²SCAN+rVV10": [0.4, 0.4, 12.1, 12.7, 13.1], "optB88-vdW": [0.39, 0.39, 12.3, 12.8, 13.1], "RPBE": [-0.22, 0.0, 13.0, 13.1, 13.1], "log10_prefactor": 16.2}, {"step": "SiH3Cl* → SiH3* + Cl*", "note": "In DFT further bonds parted beyond its top.", "rev-vdW-DF2": [-1.29, 0.07, 11.9, 11.9, 11.9], "r²SCAN+rVV10": [-1.44, 0.1, 11.5, 11.6, 11.7], "optB88-vdW": [-1.24, 0.14, 11.1, 11.2, 11.3], "RPBE": [-1.02, 0.17, 10.7, 10.9, 11.1], "bonds_at_the_saddle": "Si–Cl 2.23 Å", "log10_prefactor": 12.5}, {"step": "SiH3Cl* → SiH2Cl* + H*", "values": "as above"}], "(Cp)*": [{"step": "(Cp)* → cyclo[CCHCHCHCH]* + H*", "rev-vdW-DF2": [-0.24, 0.86, 5.6, 7.0, 7.9], "r²SCAN+rVV10": [0.94, 4.7, 6.2, 7.3], "optB88-vdW": [-0.09, 0.89, 5.3, 6.7, 7.7], "RPBE": [0.19, 0.8, 6.3, 7.5, 8.4], "bonds_at_the_saddle": "C–H 1.65 Å", "log10_prefactor": 14.5}, {"step": "(Cp)* → CHCHCHCHCH*", "rev-vdW-DF2": [-0.21, 0.87, 4.2, 5.6, 6.6], "r²SCAN+rVV10": [-0.2, 0.88, 4.1, 5.5, 6.5], "optB88-vdW": [-0.12, 0.97, 3.1, 4.7, 5.9], "RPBE": [0.16, 1.16, 1.1, 3.1, 4.4], "bonds_at_the_saddle": "C–C 2.21 Å", "log10_prefactor": 13.3}]}, "the_precursor_alone": {"about": "One dose and purge of the precursor on the clean face at 400 °C, in rev-vdW-DF2's simulation.", "gases_given_off_less_taken_up_per_nm2": {"H2(g)": 2.0, "TiCpCl3(g)": -0.86, "TiCl4(g)": 0.62, "TiCl3(g)": 0.034}, "left_on_each_nm2": {"Si*": 3.8, "C*": 3.5, "CHCC*": 0.19, "C2*": 0.088}, "one_of_its_routes": "1/4 TiSi2(s) + TiCpCl3(g) → 1/2 TiSi(s) + 3/4 TiCl4(g) + CHCC* + 2 H2(g) + 2 C*", "steps": [{"step": "TiCpCl3(g) → TiCpCl3*", "values": "as above"}, {"step": "TiCpCl3* → TiCpCl2* + Cl*", "values": "as above"}, {"step": "TiCpCl2* → TiCpCl* + Cl*", "values": "as above"}, {"step": "TiCpCl* → TiCl* + (Cp)*", "values": "as above"}, {"step": "(Cp)* → cyclo[CCHCHCHCH]* + H*", "values": "as above"}, {"step": "cyclo[CCHCHCHCH]* → cyclo[CCCHCHCH]* + H*", "rev-vdW-DF2": [-0.4, 0.26, 11.3, 11.6, 11.8], "r²SCAN+rVV10": [-0.45, 0.28, 11.0, 11.4, 11.7], "optB88-vdW": [-0.4, 0.26, 11.3, 11.6, 11.9], "RPBE": [-0.39, 0.07, 13.0, 13.1, 13.1], "bonds_at_the_saddle": "C–H 1.54 Å", "log10_prefactor": 13.9}, {"step": "cyclo[CCCHCHCH]* → CCHCHCHC*", "rev-vdW-DF2": [0.38, 1.5, -1.7, 1.1, 3.0], "r²SCAN+rVV10": [1.6, -2.7, 0.2, 2.3], "optB88-vdW": [0.31, 1.4, -0.6, 2.0, 3.8], "RPBE": [0.23, 1.25, 1.0, 3.3, 4.9], "bonds_at_the_saddle": "C–C 1.97 Å", "log10_prefactor": 14.3}, {"step": "CCHCHCHC* → CHCHCHC* + C*", "rev-vdW-DF2": [-0.29, 1.02, 2.1, 4.0, 5.4], "r²SCAN+rVV10": [-0.24, 1.11, 1.2, 3.2, 4.7], "optB88-vdW": [-0.28, 0.94, 3.0, 4.7, 6.0], "RPBE": [0.06, 1.01, 2.2, 4.1, 5.4], "bonds_at_the_saddle": "C–C 2.16 Å", "log10_prefactor": 13.0}, {"step": "CHCHCHC* → CCHCHC* + H*", "rev-vdW-DF2": [0.05, 0.71, 7.0, 8.0, 8.8], "r²SCAN+rVV10": [-0.16, 0.75, 6.5, 7.7, 8.5], "optB88-vdW": [0.01, 0.76, 6.4, 7.5, 8.4], "RPBE": [-0.06, 0.76, 6.4, 7.6, 8.4], "bonds_at_the_saddle": "C–H 1.63 Å", "log10_prefactor": 14.3}, {"step": "CCHCHC* → CHCHC* + C*", "rev-vdW-DF2": [-0.46, 1.37, -1.1, 1.4, 3.2], "r²SCAN+rVV10": [-0.46, 1.48, -2.2, 0.5, 2.4], "optB88-vdW": [-0.51, 1.33, -0.6, 1.8, 3.5], "RPBE": [-0.29, 1.39, -1.3, 1.2, 3.0], "bonds_at_the_saddle": "C–C 2.14 Å", "log10_prefactor": 13.5}, {"step": "CHCHC* → CHCC* + H*", "rev-vdW-DF2": [0.44, 1.53, -1.4, 1.2, 3.0], "r²SCAN+rVV10": [0.39, 1.6, -2.2, 0.5, 2.4], "optB88-vdW": [0.44, 1.59, -2.0, 0.7, 2.6], "RPBE": [0.52, 1.63, -2.5, 0.3, 2.2], "bonds_at_the_saddle": "C–H 1.34 Å", "log10_prefactor": 14.6}, {"step": "TiCl* → Ti* + Cl*", "times": "1/4", "values": "as above"}, {"step": "TiCl* + Cl* → TiCl2*", "times": "3/4", "rev-vdW-DF2": [0.61, 6.3, 7.5, 8.2], "r²SCAN+rVV10": [0.4, 0.54, 7.1, 8.1, 8.8], "optB88-vdW": [0.3, 0.57, 6.8, 7.8, 8.6], "RPBE": [0.35, 0.37, 8.9, 9.6, 10.1], "bonds_at_the_saddle": "Ti–Cl 3.16 Å", "log10_prefactor": 12.8}, {"step": "TiCl2* + Cl* → TiCl3*", "times": "3/4", "rev-vdW-DF2": [0.18, 0.63, 5.9, 7.1, 7.9], "r²SCAN+rVV10": [0.18, 0.71, 5.0, 6.3, 7.3], "optB88-vdW": [0.02, 0.45, 7.8, 8.6, 9.2], "RPBE": [0.4, 0.49, 7.4, 8.3, 9.0], "bonds_at_the_saddle": "Ti–Cl 3.35 Å", "log10_prefactor": 12.6}, {"step": "TiCl3* + Cl* → TiCl4*", "times": "3/4", "rev-vdW-DF2": [1.39, 1.39, -0.5, 2.0, 3.7], "r²SCAN+rVV10": [1.55, 1.55, -1.8, 0.9, 2.8], "optB88-vdW": [1.29, 1.31, -0.1, 2.3, 4.0], "RPBE": [0.34, 0.88, 4.5, 6.1, 7.2], "bonds_at_the_saddle": "Ti–Cl 2.37 Å", "log10_prefactor": 14.3}, {"step": "TiCl4* → TiCl4(g)", "times": "3/4", "rev-vdW-DF2": [0.44, 0.44, 11.6, 12.2, 12.6], "r²SCAN+rVV10": [0.45, 0.45, 11.5, 12.1, 12.5], "optB88-vdW": [0.56, 0.56, 10.3, 11.2, 11.7], "RPBE": [-0.24, 0.0, 13.0, 13.1, 13.1], "log10_prefactor": 16.1}, {"step": "2 H* → H2*", "times": "2", "values": "as above"}, {"step": "H2* → H2(g)", "times": "2", "values": "as above"}, {"step": "Ti* → Ti(s)", "times": "1/4", "values": "as above"}, {"step": "TiSi2(s) → TiSi(s) + Si*", "times": "1/2", "reaction_energy_eV": {"rev-vdW-DF2": 0.1, "r²SCAN+rVV10": 0.0, "optB88-vdW": -0.03, "RPBE": 0.07}}, {"step": "1/2 Ti(s) + Si* → 1/2 TiSi2(s)", "times": "1/2", "values": "as above"}]}, "by_thermodynamics": {"about": "Each reactant's most favourable overall reaction by itself or with the film, whatever its rate, among the calculated solids and this network's gases, by rev-vdW-DF2's free energy at 300 °C.", "TiCpCl3": {"reaction": "19/12 TiSi2(s) + TiCpCl3(g) → 19/6 SiC(s) + 11/6 TiC(s) + 3/4 TiCl4(g) + 5/2 H2(g)", "electronic energy, and free energy at 200, 300 and 400 °C with each gas at 1 bar, in eV": {"rev-vdW-DF2": [-2.31, -3.86, -4.05, -4.25], "r²SCAN+rVV10": [-2.66, -4.21, -4.41, -4.6], "optB88-vdW": [-2.83, -4.38, -4.57, -4.77], "RPBE": [-0.76, -2.31, -2.51, -2.7]}, "agreement": "The functionals agree on the sign at 300 °C, where they differ by up to 2.06 eV, or 53% of its mean size."}, "SiH3Cl": {"reaction": "1/4 TiSi2(s) + SiH3Cl(g) → 3/2 Si(s) + 1/4 TiCl4(g) + 3/2 H2(g)", "electronic energy, and free energy at 200, 300 and 400 °C with each gas at 1 bar, in eV": {"rev-vdW-DF2": [-0.28, -0.62, -0.68, -0.75], "r²SCAN+rVV10": [-0.23, -0.58, -0.64, -0.7], "optB88-vdW": [-0.35, -0.69, -0.76, -0.82], "RPBE": [-0.1, -0.44, -0.5, -0.57]}, "agreement": "The functionals agree on the sign at 300 °C, where they differ by up to 0.26 eV, or 40% of its mean size."}}, "decomposition_in_the_gas": {"method": "Single points in Gaussian bases in our DFT code, on PBE0-D3(BJ) structures, for the single steps that a search with the learned potential OrbMol-v2 found likeliest. Saddles have transition-state theory's rates, and bonds that break without one a ceiling, from rejoining at every collision. The rates are for 10 Pa of the vapour in 100 Pa of N2, and are forward ones alone, so less is lost where the products rejoin. Surfaces, chains and routes of several steps aren't counted, and can be far faster. Against 5 measured rates of silanes' and aluminium alkyls' eliminations at high pressure, the rates were off by a mean factor of 18.1 in ωB97M-V, 19.8 in PBE0-D3(BJ) and 86.0 in r²SCAN-D4. As free-energy barriers, in ωB97M-V, 8 differences between them of over 0.2 eV (0.68 on average) were 29% off, and 100% had the right sign. So ωB97M-V missed our pass mark (tenfold, with differences under 50% off and 85% right in sign). No transition metal's rate was checked, nor the slowing at low pressure. These rates aren't in the simulation.", "TiCpCl3": {"fastest_at_400_°C": "TiCpCl3 → TiCl3 + Cp", "doubts": ["Some of these results are doubtful; see the notes after them."], "log10 of a ceiling on the calculated channels' forward rate per second at 200, 300 and 400 °C": {"ωB97M-V": [-12.3, -6.8, -3.0], "PBE0-D3(BJ)": [-13.6, -7.9, -3.9], "r²SCAN-D4": [-15.0, -9.1, -4.9], "ωB97M(2)": [-17.0, -10.7, -6.3], "CCSD(T)": [-16.8, -10.5, -6.1]}, "notes_on_the_results": {"doubts": ["ωB97M-V's energy of TiCpCl3 → TiCl3 + Cp is 40 kJ/mol below CCSD(T)'s 346 (both electronic), so the main value is unsure."]}}, "SiH3Cl": {"fastest_at_400_°C": "SiH3Cl → SiHCl + H2", "log10 of the calculated channels' forward rate per second at 200, 300 and 400 °C": {"ωB97M-V": [-16.1, -11.2, -7.7], "PBE0-D3(BJ)": [-14.9, -10.2, -6.9], "r²SCAN-D4": [-14.4, -9.8, -6.6], "ωB97M(2)": [-17.2, -12.1, -8.5], "CCSD(T)": [-16.5, -11.5, -8.0]}}}}, "simulated_growth": {"about": "Simulated every 25 °C. Growth is the metal's atoms a nm² in the last cycle, and counts from 0.15. It's unlimited, as in chemical vapour deposition, if it's over 30 or if a dose of the precursor by itself still deposits over a quarter as much after 200 to 1,900 s of it, on the shared steps, which lack any traps or routes that this cycle's add. That deposit may then still be changing, by tenfold or more. What one reactant deposits otherwise is named at about that share, and etching is a net loss of the metal. Such rates assume an endless supply of gas. Self-limited growth needn't be saturated, since the cycle may clear the residues that stop a reactant by itself. A window is where growth is self-limited, the metal's share of the deposit is within 9 at.% of the film's, the precursor doesn't go on depositing with its residues, and no foreign solid is named. One is named only if it's favoured at the end of every dose (in unlimited growth, of the precursor's), among the elements and the incomplete set of compounds, nearly all binary, that were calculated. The face also has to hold over one atom a nm² of each of its foreign elements, even if only in whole ligands, so a solid may be favoured within a window too. Of several, the one that gains most for each of its atoms is named, though another may be more stable. All four functionals put every checked deposition from a halide, a carbonyl or RuO4 too far uphill, by about half of its enthalpy's mean size, so a lack of growth, or etching, may be false even where they agree.", "doubt": "The precursor's carbon has no sink in the model's main runs, so any that stays shuts the face, and limits the growth by assumption. A lack of deposition by the precursor alone, or a window's upper end, is therefore no sign that it's stable. In the other limit, if its carbon can also become graphite with no barrier, which may be too easy, the precursor alone first goes on depositing at 475 °C in rev-vdW-DF2. Only bare C atoms and chains become graphite, so any other fragments can jam the face, and delay that by over 100 K. Near or below the simulated amounts of Cl*, DFT's layers rebuild the face or react, so their saturation is unsure, and a real face may go on reacting.", "rev-vdW-DF2": {"outcomes": {"50 to 200 °C": "no growth of TiSi2", "225 to 650 °C": "no growth of TiSi2, with solid SiC favoured"}, "°C": [100, 150, 200, 250, 300, 350, 400], "Ti in a cycle": [0, 0, 0, 0, 0, 0, 0], "Si in a cycle": [0, 0, 0, 0, 0, 0, 0], "Ti from the precursor alone, with no sink for its carbon": [0, 0, -0.0054, 0.022, 0, 0, 0], "Ti from the precursor alone, if its residues can form solids, and its carbon graphite, with no barrier": [0, 0, -0.0058, 0.018, 0.06, 0.091, 0.098], "C left in broken ligands by its first dose": [0, 0, 0, 0.028, 0.6, 4.9, 4.3], "at_400_°C_where_the_cycles_give_no_growth": {"left_on_each_nm2": {"Si*": 15, "CHCC*": 2.5, "C*": 1.7, "C2*": 0.34}, "most_limiting_step": "The face is still slowly filling with C, of which the doses remove less than they bring."}}, "r²SCAN+rVV10": {"outcomes": {"50 to 250 °C": "no growth of TiSi2", "275 to 650 °C": "no growth of TiSi2, with solid SiC favoured"}, "°C": [100, 150, 200, 250, 300, 350, 400], "Ti in a cycle": [0, 0, 0, 0, 0, 0, 0], "Si in a cycle": [0, 0, 0, 0, 0, 0, 0], "Ti from the precursor alone, with no sink for its carbon": [0, 0, 0, 0, 0.0087, 0, 0], "Ti from the precursor alone, if its residues can form solids, and its carbon graphite, with no barrier": [0, 0, 0, -0.0056, 0.013, 0.18, 0.3], "C left in broken ligands by its first dose": [0, 0, 0, 0.049, 0.43, 5.3, 6.0], "at_400_°C_where_the_cycles_give_no_growth": {"left_on_each_nm2": {"Si*": 15, "C*": 2.9, "CHCC*": 0.89, "C2*": 0.24}, "most_limiting_step": "The face is still slowly filling with C, of which the doses remove less than they bring."}}, "optB88-vdW": {"outcomes": {"50 °C": "no growth of TiSi2, with solid TiCl3 favoured", "75 to 100 °C": "no growth of TiSi2", "125 to 625 °C": "no growth of TiSi2, with solid SiC favoured", "650 °C": "no growth of TiSi2, with solid C favoured"}, "°C": [100, 150, 200, 250, 300, 350, 400], "Ti in a cycle": [0, 0, 0, 0, 0, 0, 0], "Si in a cycle": [0, 0, 0, 0, 0, 0, 0], "Ti from the precursor alone, with no sink for its carbon": [0, 0, 0, 0.022, 0, 0, 0], "Ti from the precursor alone, if its residues can form solids, and its carbon graphite, with no barrier": [0, 0, 0, 0.015, 0.18, 0.31, 0.3], "C left in broken ligands by its first dose": [0, 0, 0, 0.067, 2.2, 5.4, 4.5], "at_400_°C_where_the_cycles_give_no_growth": {"left_on_each_nm2": {"Si*": 15, "C*": 2.5, "CHCC*": 1.5, "C2*": 0.24}, "most_limiting_step": "The face is still slowly filling with C, of which the doses remove less than they bring."}}, "RPBE": {"outcomes": {"50 to 650 °C": "no growth of TiSi2"}, "°C": [100, 150, 200, 250, 300, 350, 400], "Ti in a cycle": [0, 0, 0, 0, 0, 0, 0], "Si in a cycle": [0, 0, 0, 0, 0, 0.0097, -0.0087], "Ti from the precursor alone, with no sink for its carbon": [0, 0, 0, 0, 0, 0, 0], "Ti from the precursor alone, if its residues can form solids, and its carbon graphite, with no barrier": [0, 0, 0, 0, 0, 0, 0], "still_changing_in_the_last_cycle": "400 and 475 to 525 °C", "C left in broken ligands by its first dose": [0, 0, 0, 0, 0, 0, 0], "at_400_°C_where_the_cycles_give_no_growth": {"left_on_each_nm2": {"Si*": 4.1}}}, "rev-vdW-DF2, if every adsorbate crowds every other": {"50 to 650 °C": "no growth of TiSi2"}, "rev-vdW-DF2, if a metal atom can join or leave the film with one halogen, as at a kink": {"50 to 200 °C": "no growth of TiSi2", "225 to 650 °C": "no growth of TiSi2, with solid SiC favoured"}}, "one_simulated_cycle": {"about": "Cycle 100 of rev-vdW-DF2's simulation at 400 °C, on each nm². Only the largest amounts are given.", "doses": [{"dose": "TiCpCl3", "gases_given_off_less_taken_up": {"H2(g)": 0.0073}, "left_after_its_purge": {"Si*": 15, "CHCC*": 2.5, "C*": 1.7, "C2*": 0.34}, "change_in_solids": {}}, {"dose": "SiH3Cl", "gases_given_off_less_taken_up": {"H2(g)": 0.016, "SiH3Cl(g)": -0.011, "SiCl2(g)": 0.005}, "left_after_its_purge": {"Si*": 15, "CHCC*": 2.5, "C*": 1.7, "C2*": 0.34}, "change_in_solids": {}}], "atoms_still_piling_up_in_each_cycle": {"C": 0.024, "H": 0.0099}}, "simulated_window_up_to_400_°C": {"rev-vdW-DF2": "none", "r²SCAN+rVV10": "none", "optB88-vdW": "none", "RPBE": "none", "agreement": "No functional has one.", "rev-vdW-DF2, if every adsorbate crowds every other": "none", "rev-vdW-DF2, if a metal atom can join or leave the film with one halogen, as at a kink": "none"}}